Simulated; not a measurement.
{"formula": "ZnP2", "space_group": "P4_32_12", "property": "point defect", "of": {"defect": "S on P's site", "site": ["P", "8b", 0.0087, 0.0178, 0.374]}, "method": {"name": "HSE06 supercell at one k-point, with the atoms held where r²SCAN left them after a search in PBEsol, and corrected for its size", "program": "VASP 6.6.1, with our DFT code for the band gap and the permittivities, and pydefect 0.10.1 for the correction", "known_error": "Twenty donors' levels were 0.13 eV from measured ones on average, but the eight deeper than 0.1 eV were 0.3 off and the worst 1.2."}, "notes": ["Only the nearest neighbours are listed, so longer bonds may be left out.", "The remaining notes are on the crystal's structure and ground state.", "The gap in r²SCAN is typically 20 to 30% too narrow, by our tests."], "caution": "Some of these results are doubtful; see the notes after them.", "structure": {"cell": {"a": 5.059, "c": 18.432}, "sites": [["Zn", "8b", 0.1374, 0.3457, 0.1991], ["P", "8b", 0.0087, 0.0178, 0.374], ["P", "8b", 0.1808, 0.6967, 0.441]], "relaxed_in": "r²SCAN", "starting_structure": "a measured one from the Crystallography Open Database"}, "values": {"host_band_gap_eV": 2.15, "stable_charges": [1, 0, -1], "transition_levels": [{"charges": "+1/0", "above_valence_band_eV": 1.62, "below_conduction_band_eV": 0.52}, {"charges": "0/-1", "above_valence_band_eV": 1.71, "below_conduction_band_eV": 0.44}]}, "ground_state": {"method": "r²SCAN", "program": "our DFT code", "energy_above_hull_meV_per_atom": 0, "magnetic_order": "none"}, "notes_on_the_results": {"notes": ["Charges from +1 to −1 were calculated, in a supercell of 96 atoms whose images lie 10.1 Å apart. There, at one mean-value k-point, away from Γ, VASP relaxed ten defect structures with PBEsol, and then, with r²SCAN, the best at each charge that the defect held. A relaxation stops, often at its first step in the second functional, once it is predicted to gain under 4 meV more in the first or 8 meV in the second, and that gain is counted. One that runs out of steps may have up to 50 meV left. The size correction (after Kumagai and Oba) uses a static permittivity of 9.5 to 10.2 by axis. Of two sites it is on the one that is lowest at a charge of +1, by 0.12 eV in PBEsol. Its other charges were started only there, and on another site its levels may differ.", "VASP then ran HSE06 on three of the defect's structures and on the perfect cell, with the atoms held. Those are the states that were stable in r²SCAN or might become so, and the hybrid hasn't tested any other charge. The valence-band top is the perfect cell's highest level, moved by r²SCAN's step from its k-point to the true top, and the gap of 2.1 eV is HSE06's by our DFT code.", "As the Fermi level rises through the gap, the defect's charge goes from +1 to 0, then −1. (+1/0) lies 1.62 eV above the valence-band top and 0.52 eV below the conduction-band bottom. (0/−1) lies 1.71 eV above the valence-band top and 0.44 eV below the conduction-band bottom.", "Counting from the valence-band top, the study from r²SCAN's energies, in the same gap, has (+1/0) at 1.47 eV; (0/−1) at 1.68 eV.", "At a charge of +1, it has 2 P at 2.15 to 2.25 Å and 2 Zn at 2.50 to 2.53 Å, where P had 2 P at 2.17 to 2.22 Å and 2 Zn at 2.38 Å. At a charge of 0, with one unpaired electron and 78% of the atoms' spin on one P and one S, it has 1 P at 2.14 Å and 2 Zn at 2.41 Å, where P had 2 P at 2.17 to 2.22 Å and 2 Zn at 2.38 Å (of which 1 P is now 2.64 Å away). At a charge of −1, it has 1 P at 2.11 Å and 2 Zn at 2.36 Å, where P had 2 P at 2.17 to 2.22 Å and 2 Zn at 2.38 Å (of which 1 P is now 3.27 Å away), and one P atom has moved 0.9 Å away from the defect's site.", "The charge 0 is stable by only 0.04 eV, which is within this method's error, so it may not be stable at all."]}, "run_times": {"this_property": ["Our DFT code, r²SCAN single point (24 atoms, 32 k-points): 16 s on 4 vCPUs (AMD EPYC).", "Our DFT code, HSE06 single point with band energies (24 atoms, 36 k-points, bands at 1 k-point): 2.8 min on 16 vCPUs (AMD EPYC).", "Our DFT code, r²SCAN single point with band energies (24 atoms, 36 k-points, bands at 4 k-points): 17 s on 4 vCPUs (AMD EPYC).", "Our DFT code, r²SCAN DFPT Γ-point phonons, permittivity and Born charges with their ground state (24 atoms, 32 k-points, further k-points of its own for the field's response): 2.4 min on 16 vCPUs (AMD EPYC).", "pydefect, finite-size charge corrections, 11 runs: 2 to 4 s each on 4 vCPUs, summing to 30 s.", "Its runs, timed or not, include those on the perfect crystal, and the semilocal search for the defect's structures."]}}